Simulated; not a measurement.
{"formula": "Se", "space_group": "P2_12_12_1", "property": "spin–orbit splittings at the band edges", "method": {"name": "r²SCAN with spin–orbit coupling", "program": "dft", "known_error": "In our tests on 11 semiconductors with no atom heavier than tellurium, r²SCAN's split-off energies were typically 5% under the measured ones (in Carrier and Wei, arXiv:cond-mat/0403409), while its gaps are usually too narrow, and its spin splittings have had only one test against measurement (Sakano et al., arXiv:1205.3005)."}, "notes": ["The bands, and so the gap, were made self-consistent with spin–orbit coupling, with no atom moved.", "Coordinates of k are in the reciprocal axes of the conventional cell.", "The remaining notes are on the crystal's structure and ground state.", "The gap in r²SCAN+rVV10 is typically 20 to 30% too narrow, by our tests."], "caution": "The crystal's structure or ground state is in some doubt; see the notes after the results.", "values": {"r²SCAN_gap_without_the_coupling_eV": 1.64, "r²SCAN_gap_with_the_coupling_eV": 1.6, "valence_top_at": "near k = (0, 0, 0.42)", "conduction_bottom_at": "near k = (0.27, 0.06, 0.23)", "valence_spin_splitting_meV": 20, "valence_spin_splitting_coefficient_α_eV_Å": 0.21, "conduction_spin_splitting_meV": 34}, "measured": ["Measured on Se (hexagonal tellurium structure): band gap 1.8 eV (298 K).", "Measured on Se (P3121): band gap 1.8 eV (298 K).", "Measured on Se (P3121): band gap 1.85 eV."], "structure": {"cell": {"a": 6.366, "b": 7.363, "c": 10.836}, "sites": [["Se", "4a", 0.1006, 0.0642, 0.0545], ["Se", "4a", 0.1298, 0.5674, 0.1161], ["Se", "4a", 0.2627, 0.8475, 0.1818], ["Se", "4a", 0.2433, 0.5159, 0.914]], "relaxed_in": "r²SCAN+rVV10", "starting_structure": "a calculated one from the Alexandria database"}, "ground_state": {"method": "r²SCAN+rVV10", "program": "dft", "energy_above_hull_meV_per_atom": 66, "magnetic_order": "none"}, "notes_on_the_results": {"notes": ["Without the coupling, neither edge is a threefold level that lies clear of the other bands, so no split-off energy is given.", "Spins at the valence edge: the band's two branches lie 20 meV apart. The edge lies 0.048 Å⁻¹ from the zone-boundary point k = (0, 0, 0.5), where time reversal makes them meet, and 4.4 meV higher than the band there. Near that point they part by 2αk, with a linear coefficient α of 0.21 eV Å along [0 0 1] and next to nothing across it. The spins keep mostly to one axis, along [0 0 1]. Their component along it makes up 100% of their squared length, with each direction of k weighted by its splitting squared. Rashba's pattern makes up 0% of the spins' squared length, with the same weights.", "Spins at the conduction edge: the band's two branches lie 34 meV apart. The edge is a valley away from the k-points at which time reversal makes them meet, so it has no linear coefficient.", "The remaining notes are on the crystal's structure and ground state.", "Another structure of this formula, a measured one (COD 9008579) in space group P3_221, lies 66 meV per atom below the crystal."]}, "run_times": {"this_property": ["r²SCAN single point, 2 runs (16 atoms): 24 s (24 k-points) and 56 s (90 k-points) on 4 vCPUs (Intel Xeon).", "r²SCAN single point with band energies, 4 runs (16 atoms, 24 k-points): from 25 s (bands at 26 k-points) to 34 s (bands at 46 k-points) on 16 vCPUs (Intel Xeon), summing to 1.9 min.", "r²SCAN+SOC single point with band energies (16 atoms, 24 k-points, with a search for the band edges over many further k-points): 4.4 min on 16 vCPUs (Intel Xeon).", "Together these used 1.8 vCPU-hours."]}}